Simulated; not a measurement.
{"material": "amorphous SiO₂/largely crystalline HfO₂ with an oxide layer of 75% Sc and 25% In", "family": "dipole layers between amorphous silica and largely crystalline hafnia", "design": {"dopant": "Sc", "codopant": "In", "share": 25}, "added_cations_1e14_per_cm2": {"In": 1.81, "Sc": 5.44}, "method": "Learned potentials made this structure. NEP89 quenched the two films, and PET-MAD relaxed them, and then, with every mass set to 25 u, melted the middle of the stack at 5000 K, held it at 3200 K for 4.5 ps, cooled it to 1400 K in 9 ps and then to 100 K, and relaxed it. r²SCAN at 500 eV (PAW, Γ point, dipole correction) then relaxed it for up to 12 steps, towards 0.12 eV/Å. Atoms tagged 0 stayed where the potentials put them, and those tagged 2 moved as one body. The undoped stacks' and crystalline oxides' values were calculated beforehand in the DFT code, with the same PAW files. A threshold shift is the vacuum step of a blank, which is the same stack with a layer of HfO₂, less this stack's.", "check_against_measurements": "This method missed its check: for six elements, differences between mean shifts were 0.32 V off, where 0.25 was allowed and predicting no change gives 0.44. That supports a large change's direction, and not its size. The other quantities are unchecked. No measured shift was compared for In. Measured with Sc alone, in other stacks: −0.05 V for a whole film of its oxide, with fixed charge taken out (Adachi et al., ECS Transactions 11(4), 157, 2007).", "limits": "There is no silicon channel, gate metal or fixed charge, and the layer was put at the interface by hand. The potentials have no explicit long-range electrostatics. PET-MAD's energies favour large dipoles more than r²SCAN's do, so it probably exaggerates differences between layers. The slab's free faces can set its gap. The melt's height is fixed by an assumed volume for each oxide, which the added thickness mostly repeats.", "note": "This is one small glass. Its step scatters from glass to glass by 0.6 to 1.2 V, depending on the layer, so only the mean of many is a prediction. A state's shares are as the DFT code divides it among the atoms, and another division would give other shares.", "zero_of_the_shifts": "The blank only adds HfO₂ to HfO₂, which should shift nothing, yet its vacuum step lies 0.26 ± 0.05 V from that of the stack with no layer, for an unknown cause. So the zero of these shifts is unsure by about that much, and those from the blank were mostly more negative than the measured ones. This layer's mean shift is negative from the blank and positive from the stack with no layer, so the calculation doesn't show which way it moves a threshold.", "threshold_shift_of_all_cells_V": {"mean": -0.006, "standard_error": 0.071, "cells": 124, "mean_from_the_stack_with_no_layer": 0.261}, "r2SCAN": {"vacuum_step_hafnia_less_silica_eV": -1.65, "slab_gap_eV": 4.068, "highest_filled_state_shares": {"O": 0.94, "Si": 0.02, "Hf": 0.01, "Sc": 0.02, "In": 0.0}, "lowest_empty_state_shares": {"O": 0.5, "Si": 0.02, "Hf": 0.1, "Sc": 0.09, "In": 0.29}, "threshold_shift_V": 0.023, "largest_force_left_eV_per_angstrom": 0.3, "dopants": {"In": {"effective_coordination_number": 4.81, "oxygen_bond_angstrom": 2.143, "share_of_its_oxygens_on_Si": 0.22, "share_of_its_oxygens_on_Hf": 0.56}, "Sc": {"effective_coordination_number": 4.4, "oxygen_bond_angstrom": 2.061, "share_of_its_oxygens_on_Si": 0.43, "share_of_its_oxygens_on_Hf": 0.52}}, "Si_O_Si_bridges": 43, "oxygens_on_one_Si": 10, "O_O_bonds": 0}, "structure_from_the_learned_potentials": {"cell_angstrom": [10.5, 10.5, 29.0], "elements": "O O O Si O Si Si Si O O O O O O Si O Si Si O O O O O O Si O Si O O Si Si Si O Si O O O Si Si O O O O O O O O Si O O O Si O Si O O O O O O Si O Si O Si O Si O Si O Si O O O O O O O Hf O O O O O O Hf Hf Hf O Hf O Hf O O Hf O O O O O O O O O O Hf O O Hf O O O O Hf O Hf Hf O O O O Hf O Hf O O Hf O O O Hf Hf O O Hf Hf Hf Hf O Hf Hf O O Hf O Sc O Sc In In O O O O Sc Sc O O Sc O O O O Sc", "tags": "10100011111111100111100011000101010111110011101110101110000000100111000011211211212212221111122212121121122211221111222221211221111121222221222111111111111111111111", "positions_angstrom": [[5.653, 9.91, 12.804], [4.009, 0.845, 5.919], [9.141, 3.532, 12.702], [4.506, 9.771, 6.034], [3.148, 3.468, 6.386], [2.521, 4.906, 6.983], [3.608, 4.726, 9.897], [9.054, 2.989, 9.44], [5.664, 6.997, 11.661], [10.034, 6.331, 11.455], [1.309, 3.874, 12.552], [10.207, 9.588, 14.125], [3.235, 3.175, 10.209], [8.058, 7.59, 12.377], [7.585, 3.567, 12.034], [4.399, 2.02, 8.279], [7.486, 9.611, 6.225], [3.734, 1.69, 9.816], [1.658, 0.892, 14.734], [1.568, 9.899, 12.365], [1.416, 8.475, 10.16], [7.993, 0.663, 6.084], [10.472, 0.589, 6.468], [8.596, 8.468, 5.811], [5.126, 10.095, 11.306], [7.638, 6.278, 10.1], [9.773, 7.464, 6.367], [3.448, 8.718, 5.323], [9.188, 4.302, 8.496], [2.274, 9.678, 10.901], [3.411, 1.947, 6.982], [8.754, 7.108, 10.927], [0.634, 7.739, 5.477], [0.071, 2.953, 12.052], [2.069, 1.305, 7.64], [0.107, 1.472, 12.709], [9.089, 6.056, 14.369], [9.24, 9.622, 15.498], [2.344, 5.217, 12.603], [7.801, 3.232, 10.455], [2.666, 6.396, 6.275], [0.243, 10.16, 8.864], [9.224, 8.476, 10.206], [2.496, 0.594, 10.062], [1.534, 6.419, 13.33], [9.349, 5.873, 6.294], [6.055, 9.682, 10.032], [0.818, 0.261, 13.532], [2.759, 5.518, 11.031], [8.902, 1.745, 8.362], [4.804, 1.158, 10.903], [9.834, 4.478, 7.008], [5.212, 5.021, 10.034], [6.783, 6.621, 12.781], [10.347, 2.836, 10.44], [1.863, 9.152, 7.163], [10.144, 7.732, 7.944], [6.03, 9.548, 5.452], [9.42, 3.087, 6.202], [0.948, 4.583, 7.157], [9.185, 1.55, 6.762], [3.348, 5.159, 8.34], [6.006, 6.418, 10.163], [7.209, 9.273, 7.788], [2.166, 7.961, 6.048], [3.938, 6.012, 17.208], [0.032, 8.626, 9.272], [9.558, 0.485, 16.325], [1.078, 0.036, 7.524], [4.611, 9.432, 7.632], [5.838, 8.989, 8.586], [5.655, 7.423, 8.975], [0.183, 3.628, 16.005], [0.397, 6.019, 18.094], [1.694, 4.273, 23.625], [7.123, 5.051, 12.534], [8.442, 7.501, 19.611], [4.133, 0.764, 23.675], [9.811, 0.708, 18.489], [8.355, 4.41, 19.398], [1.729, 2.526, 21.668], [8.571, 2.333, 17.916], [1.693, 0.773, 23.621], [6.946, 7.767, 23.626], [0.621, 0.776, 20.061], [5.571, 4.267, 22.152], [0.322, 4.27, 22.149], [8.239, 6.016, 23.249], [0.597, 4.168, 19.968], [7.188, 2.634, 19.516], [6.004, 9.716, 17.936], [1.857, 5.918, 19.54], [3.223, 2.108, 17.765], [4.136, 4.266, 23.676], [5.57, 0.765, 22.153], [9.384, 0.769, 23.677], [3.156, 0.736, 19.888], [1.731, 9.518, 21.667], [8.671, 9.528, 18.246], [9.386, 4.268, 23.675], [0.695, 9.527, 18.135], [0.66, 7.779, 20.032], [9.702, 2.521, 21.859], [8.602, 4.991, 16.744], [5.553, 4.499, 15.756], [8.237, 9.516, 23.251], [9.707, 9.521, 21.862], [4.454, 2.516, 21.862], [7.189, 9.5, 19.579], [3.09, 7.524, 19.306], [6.981, 6.018, 21.666], [9.705, 6.018, 21.856], [3.468, 9.579, 17.979], [4.27, 3.963, 17.396], [5.804, 7.795, 19.94], [9.891, 4.11, 17.98], [8.236, 2.518, 23.252], [4.456, 9.515, 21.859], [6.982, 9.512, 21.668], [6.945, 4.27, 23.622], [1.695, 7.766, 23.619], [4.597, 0.709, 18.403], [1.732, 6.014, 21.663], [9.954, 7.907, 18.334], [6.541, 6.772, 17.654], [4.456, 6.016, 21.859], [0.32, 0.771, 22.152], [5.821, 0.762, 20.032], [7.776, 2.691, 15.147], [5.864, 4.31, 19.957], [2.119, 9.416, 19.545], [2.012, 2.457, 19.563], [9.387, 7.766, 23.672], [8.3, 0.837, 19.88], [0.323, 7.767, 22.147], [5.574, 7.765, 22.152], [2.987, 6.015, 23.248], [2.986, 2.517, 23.25], [4.136, 7.765, 23.676], [7.044, 6.021, 19.528], [2.987, 9.514, 23.25], [6.979, 2.516, 21.669], [6.943, 0.766, 23.622], [4.669, 7.862, 17.835], [3.774, 9.17, 11.162], [10.264, 7.154, 13.262], [6.501, 2.575, 12.642], [9.173, 4.117, 14.919], [5.743, 2.89, 14.476], [7.735, 6.673, 15.912], [6.292, 6.898, 14.298], [0.677, 2.332, 18.045], [3.073, 3.762, 15.888], [3.7, 5.059, 13.49], [4.363, 6.043, 15.118], [5.659, 9.64, 14.734], [5.509, 1.021, 15.486], [4.649, 8.154, 15.804], [7.465, 1.278, 16.358], [9.419, 8.129, 16.209], [7.636, 9.802, 15.231], [3.032, 4.285, 19.138], [5.873, 2.399, 17.911], [1.733, 2.358, 16.116]]}, "structure_after_r2SCAN": {"cell_angstrom": [10.5, 10.5, 29.0], "elements": "O O O Si O Si Si Si O O O O O O Si O Si Si O O O O O O Si O Si O O Si Si Si O Si O O O Si Si O O O O O O O O Si O O O Si O Si O O O O O O Si O Si O Si O Si O Si O Si O O O O O O O Hf O O O O O O Hf Hf Hf O Hf O Hf O O Hf O O O O O O O O O O Hf O O Hf O O O O Hf O Hf Hf O O O O Hf O Hf O O Hf O O O Hf Hf O O Hf Hf Hf Hf O Hf Hf O O Hf O Sc O Sc In In O O O O Sc Sc O O Sc O O O O Sc", "tags": "10100011111111100111100011000101010111110011101110101110000000100111000011211211212212221111122212121121122211221111222221211221111121222221222111111111111111111111", "positions_angstrom": [[5.68, 9.793, 12.77], [4.009, 0.845, 5.919], [9.197, 3.313, 12.625], [4.506, 9.771, 6.034], [3.148, 3.468, 6.386], [2.521, 4.906, 6.983], [3.657, 4.699, 9.873], [9.066, 2.973, 9.416], [5.754, 6.939, 11.593], [10.125, 6.18, 11.395], [1.345, 3.79, 12.482], [10.395, 9.395, 13.802], [3.296, 3.15, 10.225], [8.184, 7.434, 12.346], [7.617, 3.419, 12.02], [4.399, 2.02, 8.279], [7.486, 9.611, 6.225], [3.792, 1.666, 9.81], [1.895, 0.665, 14.542], [1.78, 9.794, 12.192], [1.553, 8.405, 9.974], [7.993, 0.663, 6.084], [10.472, 0.589, 6.468], [8.596, 8.468, 5.811], [5.204, 10.046, 11.263], [7.713, 6.265, 10.016], [9.773, 7.464, 6.367], [3.448, 8.718, 5.323], [9.188, 4.302, 8.496], [2.422, 9.579, 10.726], [3.411, 1.947, 6.982], [8.876, 7.004, 10.875], [0.634, 7.739, 5.477], [0.148, 2.836, 11.946], [2.069, 1.305, 7.64], [0.278, 1.36, 12.605], [9.163, 5.592, 14.192], [9.462, 9.298, 15.174], [2.377, 5.137, 12.54], [7.816, 3.132, 10.434], [2.666, 6.396, 6.275], [0.243, 10.16, 8.864], [9.362, 8.416, 10.261], [2.591, 0.53, 9.958], [1.576, 6.297, 13.325], [9.349, 5.873, 6.294], [6.166, 9.704, 10.002], [0.999, 0.097, 13.335], [2.802, 5.497, 10.994], [8.902, 1.745, 8.362], [4.83, 1.113, 10.923], [9.834, 4.478, 7.008], [5.266, 4.989, 9.962], [6.873, 6.492, 12.664], [10.403, 2.787, 10.349], [1.863, 9.152, 7.163], [10.144, 7.732, 7.944], [6.03, 9.548, 5.452], [9.42, 3.087, 6.202], [0.948, 4.583, 7.157], [9.185, 1.55, 6.762], [3.348, 5.159, 8.34], [6.077, 6.378, 10.093], [7.209, 9.273, 7.788], [2.166, 7.961, 6.048], [4.048, 5.617, 17.226], [0.095, 8.609, 9.246], [9.812, 0.16, 15.991], [1.078, 0.036, 7.524], [4.611, 9.432, 7.632], [5.838, 8.989, 8.586], [5.655, 7.423, 8.975], [0.68, 3.385, 15.73], [0.984, 5.658, 17.675], [2.153, 3.895, 23.231], [7.17, 4.928, 12.413], [8.956, 7.039, 19.122], [4.592, 0.386, 23.281], [10.267, 0.321, 18.076], [8.855, 3.982, 19.224], [2.188, 2.148, 21.274], [9.095, 2.018, 17.593], [2.152, 0.395, 23.227], [7.405, 7.39, 23.232], [1.082, 0.363, 19.666], [6.03, 3.889, 21.758], [0.781, 3.892, 21.755], [8.698, 5.638, 22.855], [1.078, 3.826, 19.565], [7.72, 2.238, 19.162], [6.412, 9.252, 17.591], [2.444, 5.6, 19.095], [3.762, 1.915, 17.502], [4.595, 3.888, 23.282], [6.029, 0.387, 21.758], [9.842, 0.391, 23.283], [3.627, 0.396, 19.502], [2.19, 9.14, 21.273], [9.133, 9.119, 17.892], [9.845, 3.89, 23.281], [1.133, 9.152, 17.676], [1.092, 7.425, 19.601], [10.161, 2.143, 21.465], [9.041, 4.712, 16.666], [6.069, 4.499, 15.695], [8.696, 9.138, 22.857], [10.166, 9.143, 21.468], [4.913, 2.138, 21.468], [7.636, 9.114, 19.192], [3.573, 7.298, 19.189], [7.44, 5.64, 21.272], [10.164, 5.64, 21.462], [3.862, 9.257, 17.643], [4.902, 3.689, 17.432], [6.306, 7.43, 19.637], [10.408, 3.761, 17.747], [8.695, 2.14, 22.858], [4.914, 9.137, 21.465], [7.441, 9.134, 21.274], [7.404, 3.892, 23.228], [2.154, 7.389, 23.225], [5.056, 0.348, 17.95], [2.191, 5.637, 21.269], [10.437, 7.498, 17.838], [6.777, 6.359, 17.444], [4.915, 5.638, 21.465], [0.779, 0.394, 21.758], [6.288, 0.373, 19.607], [7.93, 2.468, 15.001], [6.263, 3.933, 19.411], [2.496, 9.129, 19.174], [2.495, 2.082, 19.216], [9.846, 7.388, 23.278], [8.778, 0.444, 19.488], [0.782, 7.389, 21.753], [6.033, 7.387, 21.758], [3.446, 5.637, 22.854], [3.444, 2.139, 22.856], [4.594, 7.387, 23.282], [7.575, 5.622, 19.177], [3.446, 9.136, 22.856], [7.438, 2.138, 21.275], [7.402, 0.389, 23.228], [5.016, 7.515, 17.686], [3.918, 9.065, 10.968], [10.286, 6.934, 13.288], [6.53, 2.457, 12.665], [9.492, 3.734, 14.775], [5.777, 2.616, 14.534], [7.757, 6.022, 15.671], [6.406, 6.791, 14.168], [1.196, 1.933, 17.662], [3.962, 3.294, 15.548], [3.732, 4.931, 13.409], [4.522, 5.717, 15.035], [5.868, 9.208, 14.627], [5.709, 0.554, 15.548], [4.76, 7.712, 15.683], [7.777, 0.944, 16.086], [9.759, 7.776, 15.73], [7.866, 9.508, 14.948], [3.568, 3.875, 19.057], [6.426, 2.054, 17.557], [2.25, 2.149, 15.799]]}, "run_times": ["melt and quench of 2 cells with the learned potential PET-MAD, 64 runs (164 atoms): 2,433 to 5,319 s each on 4 vCPUs (AMD EPYC, Intel Xeon).", "r²SCAN relaxation, 126 runs (164 atoms): 102 to 1,076 s each on 16 vCPUs (AMD EPYC, Intel Xeon).", "HSE06 single point, 4 runs (164 atoms): 652 to 1,494 s each on 16 vCPUs (AMD EPYC, Intel Xeon)."]}